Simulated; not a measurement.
{"formula": "RaFeOsO6", "space_group": "P312", "property": "refractive index and optical absorption", "method": {"name": "r²SCAN+U by independent particles, moved to HSE06's gap, without excitons, local fields, phonons or spin–orbit coupling", "program": "dft", "known_error": "In our test on PbTe, whose gap spin–orbit coupling nearly closes, this method falsely made it a solar cell of 28% efficiency."}, "notes": ["Spin–orbit coupling, which is left out, may change the gap and this spectrum.", "The onsets share the error of HSE06's gap. In our tests on 44 magnetic insulators of 3d metals, HSE06 missed the measured gap, mostly an edge of absorption, by 0.7 eV on average, and was usually too wide.", "The remaining notes are on the crystal's structure and ground state.", "Nearly all the compounds of Ra from which the hull is built are copies of like elements' compounds, so a missing competing phase is likelier than usual.", "The ground state's two gaps alone don't show whether spin–orbit coupling has inverted the bands.", "With spin–orbit coupling a gap in r²SCAN+U is usually too narrow, unless the bands are inverted, so it needn't be nearer the real one than the gap without.", "The magnetic orders were compared without spin–orbit coupling, which is strong on Os, and can change which is lowest.", "r²SCAN+U can choose the wrong magnetic order, or give one to a crystal that really has none."], "caution": "Some of these results are doubtful; see the notes after them.", "structure": {"cell": {"a": 5.293, "c": 5.697}, "sites": [["Ra", "1a", 0, 0, 0], ["Fe", "1d", "1/3", "2/3", 0.5], ["Os", "1f", "2/3", "1/3", 0.5], ["O", "6l", 0.422, 0.0168, 0.6943]], "relaxed_in": "r²SCAN+U (U = 2.5 eV on Fe)", "starting_structure": "a guess, made by putting other elements into another crystal's structure, with its cell estimated from like compounds, by learned potentials and a fit to DFT's volumes"}, "values": {"refractive_index_at_long_wavelengths": 2.31, "electronic_permittivity": 5.35, "refractive_index_at_589_nm": 2.54, "refractive_index_at_589_nm_by_polarisation": {"across c": 2.5, "along c": 2.62}, "birefringence_at_long_wavelengths": 0.088, "birefringence_at_589_nm": 0.121, "abbe_number": null, "onset_of_direct_absorption_at_1_per_μm_eV": 1.32, "onset_above_band_gap_eV": 0.01, "onset_of_direct_absorption_at_10_per_μm_eV": 2.45, "direct_absorption_at_589_nm_per_μm": 3.4, "efficiency_of_an_ideal_solar_cell_0.5_μm_thick_by_direct_absorption_percent": 29.9}, "ground_state": {"method": "r²SCAN+U", "program": "dft", "energy_above_hull_meV_per_atom": 14, "magnetic_order": "antiferromagnetic"}, "notes_on_the_results": {"notes": ["Spin–orbit coupling takes much of r²SCAN+U's gap, so this spectrum, which lacks it, may be far from the real one.", "Every transition is moved up by 1.05 eV, which makes the least direct gap 1.31 eV, as in HSE06. That is also its band gap.", "The transition across r²SCAN+U's least direct gap is forbidden or nearly so: its Kane energy 2|p|²/m is under 0.01 eV. No transition at that point up to 3.0 eV higher has a mean Kane energy of 1 eV.", "Some polarisation reaches 1 per μm at 1.31 eV, and at 1.93 eV all of them do, a spread of 0.62 eV. By axis, it is first reached at 1.31 eV across c and 1.93 eV along c. In between, the strongest absorption falls back to 1.9 per μm, at 1.93 eV.", "Up to 8 eV, the mean ε₂, smoothed by 0.1 eV, has peaks of 0.67 at 1.5 eV, 1.7 at 2.8 eV, 8.6 at 4.4 eV and 4.5 at 6.1 eV.", "Light of 589 nm lies above the direct gap, so the index there is the real part of a complex one, which we haven't tested and which can change fast with the wavelength. The mean index rises by 0.0456 from 656 to 486 nm, for an Abbe number of 33.8, which doesn't count, since the crystal absorbs at or near those wavelengths.", "Sunlight (AM1.5G) offers 35.6 mA/cm² above the band gap of 1.31 eV, of which a film 500 nm thick on a mirror, with no reflection at its front, absorbs 32.1. With only the radiative loss of a perfect absorber with that gap, a film's efficiency would be 29.9%. That is as uncertain as the absorption near the edge.", "The shift exceeds the gap that it corrects, so the strength of the absorption near the edge is uncertain. Where that absorption is strong, the index is uncertain too, even at long wavelengths. In a magnet one shift for all transitions is crude, and those within an ion's own shell, which colour many such crystals, are missing. If p, d or f levels of Os form a band edge, spin–orbit coupling mixes them, which can brighten a weak or forbidden transition, though not one that parity forbids, and can shrink the spread between polarisations.", "HSE06 can hold up moments and open a false gap in a compound of a 4d or 5d metal that is really a metal, as many ruthenates and molybdates are.", "The remaining notes are on the crystal's structure and ground state.", "The crystal has moments on Os, which has no U, and in our tests on such compounds so narrow a gap in r²SCAN+U was typically a seventh of HSE06's."]}, "run_times": {"this_property": ["HSE06 single point with band energies (18 atoms, 32 k-points, bands at 3 k-points, spin-polarised): 53 s on 32 vCPUs (Intel Xeon).", "r²SCAN+U single point with independent-particle optics, 2 runs (18 atoms, 384 k-points, spin-polarised): 1.7 min (1 k-point for the optics, 52 empty bands) and 18 min (88 empty bands, k·p interpolation between the k-points) on 16 vCPUs (Intel Xeon).", "Together these used 5.6 vCPU-hours."]}}